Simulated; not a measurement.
{"formula": "SrMg6Ag4", "space_group": "P-6m2", "property": "electric field gradients and quadrupole couplings", "method": {"name": "r²SCAN", "program": "dft", "known_error": "In our tests on 74 crystals, 83 quadrupole couplings of various elements lay typically 10% from the measured ones, and within 25% four times in five, though small ones can be far off."}, "notes": ["The gradients are for atoms at rest. Vzz is the tensor's principal value of largest size. A coupling is the size of eQVzz/h, for the isotope's tabulated quadrupole moment Q (Stone, IAEA, INDC(NDS)-0833, 2021). A site's number counts its element's sites in the structure's order."], "caution": "Some of these results are doubtful; see the notes after them.", "values": {"sites": {"Sr": {"Vzz_1e21_V_per_m2": -1.67, "asymmetry": 0.0, "isotope": "87Sr", "quadrupole_coupling_size_MHz": 12.3, "highest_NQR_line_MHz": 2.05}, "Mg1": {"Vzz_1e21_V_per_m2": 0.37, "asymmetry": 0.18, "Vzz_axis": "at right angles to c", "isotope": "25Mg", "quadrupole_coupling_size_MHz": 1.78, "highest_NQR_line_MHz": 0.531}, "Mg2": {"Vzz_1e21_V_per_m2": 0.37, "asymmetry": 0.66, "Vzz_axis": "along c", "isotope": "25Mg", "quadrupole_coupling_size_MHz": 1.76, "highest_NQR_line_MHz": 0.494}, "Ag1": {"Vzz_1e21_V_per_m2": -3.4, "asymmetry": 0.0}, "Ag2": {"Vzz_1e21_V_per_m2": -2.9, "asymmetry": 0.26}}}, "structure": {"cell": {"a": 7.889, "c": 4.513}, "sites": [["Sr", "1a", 0, 0, 0], ["Mg", "3j", 0.5331, 0.4669, 0], ["Mg", "3k", 0.2031, 0.7969, 0.5], ["Ag", "1c", "1/3", "2/3", 0], ["Ag", "3k", 0.7926, 0.2074, 0.5]], "relaxed_in": "r²SCAN", "starting_structure": "a calculated one from the Alexandria database"}, "ground_state": {"method": "r²SCAN", "program": "dft", "energy_above_hull_meV_per_atom": 33, "magnetic_order": "none"}, "notes_on_the_results": {"notes": ["At Mg2, a coarser mesh of k-points changes the gradient by 8%.", "At Sr, Ag1 and Ag2, a coarser mesh of k-points may change the gradient by up to a quarter, or by 0.04 × 10²¹ V/m² where it is small."]}, "run_times": {"this_property": ["r²SCAN single point with electric field gradients, 2 runs (11 atoms): 27 s (539 k-points) and 37 s (896 k-points) on 4 vCPUs (AMD EPYC)."]}}